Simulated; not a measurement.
{"formula": "Zr6AuTe2", "space_group": "P-62m", "property": "relaxed structure and formation energy", "method": {"name": "r²SCAN", "program": "our DFT code", "known_error": "On compounds other than oxides and halides in our tests, it missed measured formation enthalpies by 0.06 eV per atom and volumes by 1.6% on average. Its competing phases and elements may have used any of our builds. Put on one zero, their energies agreed within 0.13 meV per atom in nine of ten, but about one magnetic run in fifty ended in another state."}, "notes": ["A learned potential took the relaxation's first steps, and DFT finished it. No distortion of lower symmetry was looked for, except any that an order of spins or orbitals brings, so the crystal may be unstable against one.", "The values with spin–orbit coupling rest on a further run, with no atom moved. All the others leave it out. In our tests on six compounds, our DFT code and VASP differed by 0.01 eV per atom on average in the coupling's effect on the formation energy.", "The hull is built from a list of measured and predicted phases of these elements, in the same method. Most of those were relaxed by a learned potential and then loosely by DFT, which in a few left the potential's cell as it was.", "In our tests the cohesive energies of 22 transition metals missed by 0.4 eV per atom on average, and a compound carries its elements' errors in proportion.", "The states at the Fermi level are averaged over about 0.1 eV.", "A label such as Zr1 counts that element's sites, in the structure's order.", "The formation energy is relative to ω-Zr (lower in r²SCAN than its usual form), fcc Au and trigonal Te.", "Our list of phases has no other structure of this formula, so none was compared."], "values": {"formation_energy_eV_per_atom": -0.656, "energy_above_hull_meV_per_atom": 0, "cohesive_energy_eV_per_atom": 5.33, "band_gap_eV": 0.0, "states_at_fermi_level_per_eV_per_atom": 0.49, "unenhanced_sommerfeld_coefficient_mJ_per_K2_per_mol_of_atoms": 1.15, "density_g_per_cm3": 8.29, "volume_Å3_per_atom": 22.23, "magnetic_order": "none", "formation_energy_with_spin_orbit_eV_per_atom": -0.668, "band_gap_with_spin_orbit_eV": 0.0, "states_at_fermi_level_with_spin_orbit_per_eV_per_atom": 0.47, "dimensions_of_bonding": 3, "is_polar": false, "nearest_neighbours_Å": {"Zr–Au": 2.74, "Zr–Te": 2.95}, "neighbours": {"Zr1": "4 Te at 3.03 Å, 1 Au at 3.17 Å and 6 Zr (2 at 3.25 and 4 at 3.38 Å)", "Zr2": "2 Au at 2.74 Å, 2 Te at 2.95 Å and 8 Zr (2 at 3.25, 2 at 3.36 and 4 at 3.38 Å)", "Au": "9 Zr (6 at 2.74 and 3 at 3.17 Å)", "Te": "9 Zr (3 at 2.95 and 6 at 3.03 Å)"}, "shortest_distances_of_other_pairs_Å": {"Au–Au": 3.87}, "lowest_mixture_of_other_formulas": [{"formula": "Zr3Au", "space_group": "Pm-3n", "share_of_atoms": 0.444, "formation_energy_eV_per_atom": -0.375, "structure_is_from": "the Materials Project"}, {"formula": "Zr5Te4", "space_group": "I4/m", "share_of_atoms": 0.429, "formation_energy_eV_per_atom": -0.961, "structure_is_from": "the Materials Project"}, {"formula": "Zr3Te", "space_group": "I-4", "share_of_atoms": 0.127, "formation_energy_eV_per_atom": -0.577, "structure_is_from": "the Materials Project"}], "energy_above_that_mixture_meV_per_atom": -4}, "structure": {"cell": {"a": 7.727, "c": 3.87}, "sites": [["Zr", "3f", 0.4105, 0, 0], ["Zr", "3g", 0.7489, 0, 0.5], ["Au", "1a", 0, 0, 0], ["Te", "2d", "1/3", "2/3", 0.5]], "relaxed_in": "r²SCAN", "before_relaxation": {"source": "a calculated one from the Alexandria database", "space_group": "P-62m", "cell": {"a": 7.755, "c": 3.874}, "sites": [["Zr", "3f", 0.4095, 0, 0], ["Zr", "3g", 0.7476, 0, 0.5], ["Au", "1a", 0, 0, 0], ["Te", "2d", "1/3", "2/3", 0.5]]}}, "notes_on_the_results": {"notes": ["Through its 4 Te, Zr1 shares edges with 8 Zr, and corners with 16 Zr (Zr–Te–Zr 69 to 140°). Through its 2 Te, Zr2 shares edges with 2 Zr, and corners with 12 Zr (Zr–Te–Zr 69 to 140°). That count leaves out Au.", "The relaxed crystal is itself among the listed phases, one from Alexandria.", "No lower state came from starting with parallel spins."]}, "run_times": {"relaxation_and_ground_state": ["The learned potential PET-MAD, first guess at the structure, which DFT may not use (9 atoms): 8 s on 4 vCPUs (Intel Xeon).", "Our DFT code, r²SCAN single point, 5 runs (9 atoms): from 11 s (225 k-points, light settings) to 24 s (637 k-points) on 4 vCPUs (AMD EPYC), summing to 91 s.", "Our DFT code, r²SCAN relaxation (9 atoms, 250 k-points, 7 steps): 32 s on 4 vCPUs (AMD EPYC).", "Our DFT code, r²SCAN single point with band energies (9 atoms, 250 k-points, bands at 128 k-points): 13 s on 16 vCPUs (AMD EPYC).", "Our DFT code, r²SCAN single point with density of states (9 atoms, 128 k-points, 1,024-point k-mesh for the density of states): 33 s on 4 vCPUs (AMD EPYC).", "Our DFT code, r²SCAN+SOC single point with density of states (9 atoms, 128 k-points, 1,024-point k-mesh for the density of states): 31 s on 16 vCPUs (AMD EPYC).", "Together these used 23 vCPU-minutes."]}}